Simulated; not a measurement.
{"formula": "TmIn", "space_group": "Pm-3m", "property": "optical response and colour of a metal", "method": {"name": "r²SCAN", "program": "our DFT code", "known_error": "In our tests on 21 metals, its reflectance near 633 nm missed the measured one by 4 percentage points in the median, but by 19 to 28 in copper, TiN and AuAl₂, and in an earlier test by 38 in VN."}, "notes": ["The spectrum is that of independent particles, without local fields or spin–orbit coupling. The free electrons' damping isn't calculated, but taken as 0.1 eV. The transitions between bands are smeared by 0.1 eV, and their lifetimes, which would smooth peaks and dips, are left out.", "A reflectance is a flat surface's at normal incidence, and the colour is that of its mirror reflection in daylight. They and ε are means over polarisations. The film is free-standing and has that mean ε, and the sunlight is AM1.5G. The sphere is far smaller than the wavelength, and a value for a range is a mean over photon energy.", "The 4f electrons of Tm are held in the core, so every transition from or to them is missing.", "The lowest plasmon is taken as the first energy at which ε₁ rises through zero with an ε₂ under 2, or under 5 if that zero is sharp. The strongest peak of energy loss can lie far higher. Over 8 eV ε₁ often grazes zero, so the plasmon can be many eV wide, and another zero could have counted. Its energy hasn't been tested against measurement.", "The remaining notes are on the crystal's structure and ground state.", "A real form can lie above another if it is made at high pressure or temperature. DFT can also misrank two forms, as r²SCAN puts rutile above anatase, and hcp Co above bcc.", "Tm is calculated as trivalent, with its 4f electrons held in the core, so their moment and levels are left out. Its PAW file is pslibrary's, regenerated with an added f projector that was set by agreement with VASP."], "structure": {"cell": {"a": 3.694}, "sites": [["Tm", "1a", 0, 0, 0], ["In", "1b", 0.5, 0.5, 0.5]], "relaxed_in": "r²SCAN", "starting_structure": "a measured one from the Crystallography Open Database"}, "values": {"unscreened_plasma_energy_of_free_electrons_eV": 4.6, "lowest_plasmon_eV": 12.9, "interband_onset_eV": 0.36, "reflectance_percent": {"450 nm": 66, "550 nm": 61, "633 nm": 61, "650 nm": 62}, "permittivity_at_633_nm": {"ε1": -4.4, "ε2": 27}, "interband_ε2": {"0.5 eV": 3.9, "0.75 eV": 13, "1 eV": 32, "1.25 eV": 44, "1.5 eV": 35, "2 eV": 26, "3 eV": 12, "5 eV": 3.6}, "plasmonic_quality_−ε1/ε2_at_633_nm": 0.16, "colour_CIELAB": {"L*": 83, "a*": 1, "b*": -3, "C*": 3}, "sunlight_absorbed_by_an_opaque_piece_percent": 38, "daylight_through_a_10_nm_film_percent": 17, "absorption_of_a_small_sphere_in_water_um2_per_um3": {"400 to 700 nm": 13, "700 to 1350 nm": 3.6}, "mean_interband_ε2_from_800_to_2500_nm": 28}, "ground_state": {"method": "r²SCAN", "program": "our DFT code", "energy_above_hull_meV_per_atom": 17, "magnetic_order_without_4f_moments": "none"}, "notes_on_the_results": {"notes": ["The mean ε₁ first rises through zero at 0.68 eV, but with an ε₂ of 16 that is too damped to count as a plasmon. The lowest zero that is sharp, or has little loss, is the plasmon at 12.90 eV.", "Up to 8 eV, the mean ε₂ of the transitions between bands has local peaks of 45 at 1.2 eV and 7.1 at 6.4 eV. It first reaches 1 at 0.36 eV. A clear window, in which it stays under 1 just above the plasmon, is looked for only where the plasmon lies under 5 eV.", "Between 0.5 and 5 eV, a small sphere of it in water absorbs with its most prominent peak at 4.92 eV, where its cross-section for each volume is 128 μm² per μm³ and ε is −2.3 + 3.7i. The sphere's plasmon needs ε₁ near −3.5 and a small ε₂.", "The remaining notes are on the crystal's structure and ground state.", "The crystal lies 17 meV per atom above another structure of this formula, one built by analogy with a form of LuIn, in space group P4/mmm."]}, "run_times": {"this_property": ["Our DFT code, r²SCAN single point with independent-particle optics (2 atoms, 1,372 k-points, 20 empty bands): 14 s on 4 vCPUs (AMD EPYC)."]}}